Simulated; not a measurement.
{"formula": "LaSb5O12", "space_group": "R-3m", "property": "infrared spectrum", "method": {"name": "r²SCAN, from the harmonic vibrations at Γ and the Born charges", "program": "dft", "known_error": "In our tests of r²SCAN on 200 measured infrared and Raman lines of 41 crystals, half of the frequencies were within 1.6% and nine in ten within 7%, soft ones worst, but no intensity was compared with a measurement."}, "notes": ["By symmetry, the optical modes are 5A1g + 7Eg, seen in Raman spectra alone; 7A2u + 10Eu, seen in infrared spectra alone; and 3A1u + 2A2g, seen in neither.", "The lines are at their harmonic, transverse frequencies. Stability away from Γ wasn't calculated. Only some are described one by one, mostly the strongest. Intensities are areas, averaged over directions and for a mole of the formula as it's written. A relative one has the largest as 100, and is null where symmetry forbids the line. Brackets give the direction of the field that is absorbed. Only the main shares of the kinetic energy are given. A line with no motion named may still stretch bonds.", "The values leave out spin–orbit coupling.", "The remaining notes are on the crystal's structure and ground state.", "The gap in r²SCAN is typically 20 to 30% too narrow, by our tests."], "structure": {"cell": {"a": 7.307, "c": 16.551}, "sites": [["La", "3a", 0, 0, 0], ["Sb", "6c", 0, 0, 0.3476], ["Sb", "9d", 0.5, 0, 0.5], ["O", "18h", 0.1247, 0.8753, 0.1338], ["O", "18h", 0.1317, 0.8683, 0.7167]], "relaxed_in": "r²SCAN", "starting_structure": "a measured one from the Crystallography Open Database"}, "values": {"infrared_active_lines": 17, "strongest_line_cm-1": 641, "its_intensity_km_per_mol": 5011, "total_intensity_km_per_mol": 14219, "highest_polar_longitudinal_frequency_cm-1": 812, "lines": [{"frequency_cm-1": 95, "symmetry": "Eu (⊥ c)", "relative_intensity": 2, "raman_active": false, "kinetic_energy": "La 67%, Sb 29%"}, {"frequency_cm-1": 213, "symmetry": "Eu (⊥ c)", "relative_intensity": 16, "raman_active": false, "kinetic_energy": "Sb 76%, O 24%"}, {"frequency_cm-1": 226, "symmetry": "A2u (∥ c)", "relative_intensity": 13, "raman_active": false, "kinetic_energy": "Sb 60%, O 35%"}, {"frequency_cm-1": 313, "symmetry": "Eu (⊥ c)", "relative_intensity": 9, "raman_active": false, "kinetic_energy": "O 71%, Sb 29%"}, {"frequency_cm-1": 398, "symmetry": "Eu (⊥ c)", "relative_intensity": 54, "raman_active": false, "kinetic_energy": "O 76%, Sb 24%"}, {"frequency_cm-1": 442, "symmetry": "A2u (∥ c)", "relative_intensity": 26, "raman_active": false, "kinetic_energy": "O 65%, Sb 34%"}, {"frequency_cm-1": 641, "symmetry": "Eu (⊥ c)", "relative_intensity": 100, "raman_active": false, "kinetic_energy": "O 93%", "motion": "stretches Sb–O"}, {"frequency_cm-1": 735, "symmetry": "Eu (⊥ c)", "relative_intensity": 10, "raman_active": false, "kinetic_energy": "O 95%", "motion": "stretches Sb–O"}, {"frequency_cm-1": 758, "symmetry": "A2u (∥ c)", "relative_intensity": 25, "raman_active": false, "kinetic_energy": "O 94%", "motion": "stretches Sb–O"}, {"frequency_cm-1": 806, "symmetry": "Eg", "relative_intensity": null, "raman_active": true, "kinetic_energy": "O 99%", "motion": "stretches Sb–O"}], "all_absorbing_lines_cm-1": [95, 129, 129, 179, 213, 226, 253, 313, 321, 360, 398, 442, 460, 475, 641, 735, 758], "their_relative_intensities": [2, 3, 4, 8, 16, 13, 1, 9, 4, 5, 54, 26, 4, 0, 100, 10, 25]}, "ground_state": {"method": "r²SCAN", "program": "dft", "energy_above_hull_meV_per_atom": 0, "magnetic_order": "none"}, "notes_on_the_results": {"notes": ["The Born charges, as means over directions and each element's atoms, are 4.35 for La, 4.25 for Sb and −2.13 for O."]}, "run_times": {"this_property": ["r²SCAN DFPT Γ-point phonons, permittivity and Born charges with their ground state (18 atoms, 50 k-points, 6×6×6 k-mesh for the field's response in a reduced basis): 6.3 min on 16 vCPUs (AMD EPYC)."]}}